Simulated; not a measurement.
{"formula": "Mo6Co7", "space_group": "R-3m", "property": "surface energy and work function", "of": {"face": "(0 1 -1 2)", "termination": "Mo2Co2, with Co at 0.53 Å beneath it as cut"}, "method": {"name": "r²SCAN on a slab", "program": "dft", "known_error": "In our r²SCAN tests on four faces of Fe and Ni, work functions were 0.25 to 1.0 eV too low, and Fe's mean surface energy matched measurement; other magnets' are untested."}, "notes": ["The slab was started in the crystal's magnetic order, and no other was tried at the face.", "The surface stress is rough: in our test on one face of a metal, it went from 0.8 to 1.9 N/m with the mesh and the thickness.", "The moments are sizes, for each element's outermost atoms, however deep those lie. Each is within a sphere whose radius is about 0.4 of its atom's shortest bond, so a change in that bond at the face changes the value by that alone.", "The cut breaks 37.6 Mo–Co (2.63 to 2.85 Å), 18.8 Mo–Mo (2.75 to 3.00 Å) and 9.4 Co–Co (2.36 Å) bonds per nm², for the two new faces together.", "The slab is bare and stoichiometric. A learned potential (PET-OMat) chose its cut and starting positions, from which r²SCAN relaxed it. A reconstruction may have been missed, and no other thickness was tried.", "The remaining notes are on the crystal's structure and ground state.", "r²SCAN puts the magnetic metals Cr, Fe and Co too low in energy beside many of their compounds, so one that has been made can seem unstable, most of all where that element is among its competing phases.", "r²SCAN can give a metal moments that are too large, or that the real one lacks, and can choose the wrong order."], "caution": "The crystal's structure or ground state is in some doubt; see the notes after the results.", "structure": {"cell": {"a": 4.756, "c": 25.549}, "sites": [["Mo", "6c", 0, 0, 0.1666], ["Mo", "6c", 0, 0, 0.3479], ["Mo", "6c", 0, 0, 0.4529], ["Co", "3a", 0, 0, 0], ["Co", "18h", 0.1681, 0.8319, 0.9243]], "relaxed_in": "r²SCAN", "starting_structure": "a measured one from the Crystallography Open Database", "slab": {"atoms": 39, "thickness_A": 11.8, "surface_cell": {"a": 4.76, "b": 8.95, "gamma": 90.0}}}, "values": {"surface_energy_J_per_m2": 2.79, "work_function_eV": 4.54, "tensile_surface_stress_averaged_over_directions_N_per_m": 2.0, "outer_atoms_move_out_from_slab_middle_A": {"Mo": -0.29, "Co": 0.04}, "moment_within_spheres_of_topmost_atoms_μB": {"Co": 1.93}, "their_moment_within_spheres_in_the_crystal_μB": {"Co": 1.67}}, "ground_state": {"method": "r²SCAN", "program": "dft", "energy_above_hull_meV_per_atom": 83, "magnetic_order": "ferromagnetic", "kind_of_order_is_decided_in_this_method": false}, "notes_on_the_results": {"notes": ["The remaining notes are on the crystal's structure and ground state.", "The magnetic order is undecided, since the lowest states are too close to rank with confidence."]}, "run_times": {"this_property": ["The learned potential PET-OMat, first guess at the structure, which DFT may not use (13 atoms): 12 s on 4 vCPUs (AMD EPYC).", "The learned potential PET-OMat, screening and relaxations of candidate slabs, 3 runs (at most 96 atoms): from 74 s (1 face) to 3.6 min (13 faces) on 16 vCPUs (AMD EPYC), summing to 6.2 min.", "r²SCAN relaxation in a fixed cell, 3 runs (spin-polarised, cell with vacuum): from 2.0 min (26 atoms, 64 k-points, 9 steps) to 4.3 min (39 atoms, 64 k-points, 8 steps) on 16 vCPUs (AMD EPYC), summing to 8.7 min.", "r²SCAN single point, 6 runs (spin-polarised): from 49 s (13 atoms, 1,152 k-points) to 4.1 min (39 atoms, 84 k-points, cell with vacuum) on 16 vCPUs (AMD EPYC), summing to 12 min.", "Together these used 7.1 vCPU-hours.", "These runs were for 3 cuts of its faces together."]}}